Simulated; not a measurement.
{"formula": "LaBiO4", "space_group": "P2_1/c", "property": "vacancy", "of": {"defect": "Bi vacancy", "charge": 0}, "method": {"name": "r²SCAN supercell, relaxed in a fixed cell", "program": "dft", "known_error": "In 25 pure metals the vacancy's energy was 0.3 eV from the measured one on average and up to 1.1 eV off, and five vacancies other than O's in compounds with a gap were 0.2 to 1.1 eV too low; no alloy or metallic compound was checked, and of magnetic compounds only two oxides, whose O vacancies were 0.3 and 0.9 eV too high."}, "notes": ["It is in a supercell of 96 atoms that repeats every 11.4 Å.", "In the compound the chemical potential of Bi is at most its element's, and wherever it is lower, the vacancy costs less by as much.", "Only the neutral defect was calculated, though in a crystal with a gap a charged one may cost less.", "The values leave out spin–orbit coupling.", "The remaining notes are on the crystal's structure and ground state.", "The gap in r²SCAN is typically 20 to 30% too narrow, by our tests."], "structure": {"cell": {"a": 7.945, "b": 5.706, "c": 8.001, "beta": 99.07}, "sites": [["La", "4e", 0.1429, 0.2323, 0.3959], ["Bi", "4e", 0.3375, 0.7304, 0.191], ["O", "4e", 0.1169, 0.5146, 0.1681], ["O", "4e", 0.1631, 0.5036, 0.626], ["O", "4e", 0.3283, 0.6259, 0.9365], ["O", "4e", 0.4305, 0.0958, 0.8063]], "relaxed_in": "r²SCAN", "starting_structure": "a calculated one from the Alexandria database"}, "values": {"formation_energy_with_its_atom_put_in_its_element_eV": 7.16, "the_same_with_no_atom_moved_eV": 11.56, "element_as": "rhombohedral Bi (space group R-3m)", "change_of_net_moment_muB": 1.0}, "ground_state": {"method": "r²SCAN", "program": "dft", "energy_above_hull_meV_per_atom": 0, "magnetic_order": "none"}, "notes_on_the_results": {"notes": ["Relaxing moves the nearest atoms: 6 O by between 0.27 Å inwards and 0.54 Å outwards. That counts only the distance from the site, and the whole move is up to 1.31 Å. The distances that shorten by 0.4 Å or more, to under 3.6 Å, are 2 O–O from 2.98 to 1.34 Å, 1 La–O from 3.77 to 3.34 Å, 1 La–O from 3.94 to 3.47 Å, 1 La–O from 4.54 to 3.55 Å, 1 Bi–O from 3.62 to 3.12 Å, 1 Bi–O from 4.15 to 3.18 Å and 8 more, which may include new bonds.", "The crystal's gap in r²SCAN is 1.34 eV, and the vacancy leaves 5.0 electrons in it, about 0.5 eV above the valence band. Further filled levels lie up to about 0.3 eV above the valence band.", "A learned potential (PET-OMat) gave DFT its first guess. It also pushed the atoms around this vacancy to look for other minima, and the lowest that it reached in that way led DFT to the form that counts. Such a search can miss a still lower one. Eight further starting structures for DFT had a new bond between two of the vacancy's anions, or one anion moved into the empty site. Those gave no clearly lower form. Also relaxed: the same site from a starting structure with an anion in the empty site, 0.46 eV higher (its largest move is O's 1.85 Å, its shortest new contact is O–O at 1.32 Å and its highest filled level lies about 0.4 eV above the valence band); the same site from a starting structure with bonded anions, 0.75 eV higher (its largest move is O's 1.57 Å, its shortest new contact is O–O at 1.32 Å and its highest filled level lies about 0.4 eV above the valence band); the same site from a starting structure with bonded anions, 0.82 eV higher (its largest move is O's 1.63 Å, its shortest new contact is O–O at 1.32 Å and its highest filled level lies about 0.5 eV above the valence band); the same site from a starting structure with bonded anions, 0.92 eV higher; the same site from the undistorted crystal, 1.01 eV higher; the same site from a starting structure with an anion in the empty site, 1.62 eV higher; the same site from a starting structure with bonded anions, 1.92 eV higher."]}, "run_times": {"this_property": ["The learned potential PET-OMat, relaxations of a supercell with a vacancy (95 atoms, 1 defect position): 2.4 min on 16 vCPUs (AMD EPYC).", "r²SCAN relaxation in a fixed cell, 21 runs (4 k-points): from 27 s (96 atoms, 6 steps) to 4.4 min (95 atoms, 20 steps) on 16 vCPUs, summing to 40 min.", "r²SCAN single point, 23 runs: from 10 s (24 atoms, 64 k-points) to 3.8 min (95 atoms, 16 k-points, spin-polarised) on 16 vCPUs, summing to 22 min.", "Together these used 17 vCPU-hours.", "Its runs, timed or not, include those on the perfect crystal, but not any shared ones behind its element's energy."]}}